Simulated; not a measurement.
{"formula": "ZnInGaO4", "space_group": "R3m", "property": "a dopant's or impurity's charge states, levels and formation energy", "of": {"defect": "Sb on Ga's site"}, "series": ["Guests on Ga's site in ZnInGaO4 (R3m)", "Sb on Ga's site in different crystals"], "results": {"r²SCAN": {"method": {"name": "r²SCAN supercell at one k-point, searched from several starting structures in PBEsol, corrected for its size, and set against HSE06's band edges, with the energies of the states that are stable or nearly so from a larger supercell of 175 atoms", "program": "VASP 6.6.1 for the supercells and the alignment of the band edges, and our DFT code for the host's permittivities, gap in HSE06 and competing phases, with our own scripts for the search, the relaxations and the size correction", "known_error": "As it's run here, against 16 measured levels of s and p elements on a site (12 in Si or Ge), this method was 0.09 eV off on average, or 7% of the gap (34% at worst), where guessing mid-gap is 31% off. That passed our mark. It gave no value for 2 more. The tests of the method as it's run here weren't blind: the calculation, and our rules for which values count, were refined after results on those cases had been seen, though nothing was fitted to them. Formation energies were checked only for 8 interstitial 3d metals in Si, and were 0.43 eV (16%) from measured ones on average, and mostly too low.", "formation_energies": "They are VASP's, all shifted by under 0.01 eV, which is our DFT code's difference from it on single points at a charge of +2, each with its own elements. That is because VASP's PAW files here are lighter."}, "values": {"host_band_gap_in_HSE06_eV": 3.03, "stable_charges": null, "transition_levels": [{"charges": "+2/+1", "above_valence_band_eV": null, "below_conduction_band_eV": null}, {"charges": "+1/0", "above_valence_band_eV": null, "below_conduction_band_eV": null}], "formation_energy_with_fermi_level_at_valence_band_top_eV": {"+2": -3.37, "+1": null, "0": 1.78}, "formation_energy_with_fermi_level_in_mid_gap_eV": null, "growth_for_these_energies": {"favours_the_defect": "most", "chemical_potentials_from_elements_at_0_K_eV": {"Sb": -0.29, "Ga": -2.16}, "in_equilibrium_with": ["the phases into which the crystal would decompose, in its place", "solid ZnSb₂O₄ from the Materials Project", "solid ZnGa₂O₄ from the Materials Project"]}, "unpaired_electrons": {"+2": 0, "+1": 1, "0": 0}}, "bader_charges": {"method": "Bader's partition of r²SCAN's density in our DFT code, on VASP's structures and spins, in units of e. They are usually much smaller than formal charges.", "by_the_cell's_charge": {"+2": {"guest": 2.99, "atom_that_it_replaces": 1.99, "nearest_neighbours": [{"element": "O", "count": 5, "mean_charge": -1.29, "in_the_perfect_crystal": -1.33}]}, "0": {"guest": 2.16, "atom_that_it_replaces": 1.99, "nearest_neighbours": [{"element": "O", "count": 5, "mean_charge": -1.32, "in_the_perfect_crystal": -1.33}]}}}, "second_code": {"method": "Our DFT code repeated the stable states in r²SCAN as single points on VASP's structures and spins, with its own PAW files and its own energies of the elements. It then searched each for a lower electronic state, with the spin free and the atoms held. The structures, the band edges, any change in a larger supercell and any hydrogen-like estimate are taken from the first calculation, so those aren't checked. For a localised carrier only the closed shell at its structure was repeated, since its energy is taken from that.", "search_by_charge": {"+2": "It found no state more than 0.05 eV lower.", "0": "It found no state more than 0.05 eV lower."}}}, "HSE06": {"method": {"name": "HSE06 supercell at one k-point, with the atoms relaxed from where r²SCAN left them after a search in PBEsol, and corrected for its size, with r²SCAN's changes of energy in a larger supercell of 175 atoms", "program": "Our DFT code, after the semilocal runs in VASP 6.6.1, with our own scripts for the search, the relaxations and the size correction", "known_error": "As it's run here, against 18 measured levels of s and p elements on a site (13 in Si or Ge), this method was 0.08 eV off on average, or 9% of the gap (36% at worst), and mostly too high, where guessing mid-gap is 32% off. That passed our mark. The tests of the method as it's run here weren't blind: the calculation, and our rules for which values count, were refined after results on those cases had been seen, though nothing was fitted to them."}, "values": {"host_band_gap_eV": 3.06, "stable_charges": [2, 0], "further_charges_may_be_stable": true, "transition_levels": [{"charges": "+2/0", "above_valence_band_eV": 2.74, "below_conduction_band_eV": 0.32}]}}, "DD-RSH-CAM": {"method": {"name": "DD-RSH-CAM supercell at one k-point, with the atoms relaxed from where r²SCAN left them after a search in PBEsol, and corrected for its size, with r²SCAN's changes of energy in a larger supercell of 175 atoms", "program": "Our DFT code, after the semilocal runs in VASP 6.6.1, with our own scripts for the search, the relaxations and the size correction", "known_error": "As it's run here, against 16 measured levels of s and p elements on a site (13 in Si or Ge), this method was 0.10 eV off on average, or 10% of the gap (42% at worst), and mostly too high, where guessing mid-gap is 31% off. That passed our mark. It gave no value for 2 more. The tests of the method as it's run here weren't blind: the calculation, and our rules for which values count, were refined after results on those cases had been seen, though nothing was fitted to them."}, "values": {"host_band_gap_eV": 4.49, "stable_charges": [2, 0], "further_charges_may_be_stable": true, "transition_levels": [{"charges": "+2/0", "above_valence_band_eV": 3.97, "below_conduction_band_eV": 0.52}]}}}, "agreement": "The functionals HSE06 and DD-RSH-CAM agree that this defect can turn positive (a donor level), and that it is stable at a charge of +2 and 0. A level counts here however deep it is, and needn't dope the crystal. Further charges may be stable in each. The defect has no settled list of charges in r²SCAN. The one level that can be compared is (+2/0): HSE06 and DD-RSH-CAM put it 90% and 88% of the way up their gaps, and differ by 2% of the gap. Levels that aren't settled in r²SCAN are left out of this comparison, and may differ more. These results aren't independent: the hybrids start from r²SCAN's structures and spins, or from each other's, and try no other charge, and r²SCAN takes HSE06's band edges.", "formation_energy_from_the_elements_in_mid_gap": {"about": "The guest comes from its element at 0 K, and any atom that it replaces returns to its own, so no compound limits their chemical potentials. The Fermi level is in the middle of HSE06's gap, and each method has its own lowest charge there. The elements have r²SCAN's structures and magnetic orders in each method, but for weak moments and moves worth under 0.05 eV, and any change that r²SCAN found in a larger supercell is added in each. Unless it's noted otherwise, the r²SCAN and rev-vdW-DF2 values are VASP's, shifted by our DFT code's difference from it on single points in r²SCAN. The HSE06 value comes from the same code and supercells as its levels, with no dispersion forces. The rev-vdW-DF2 value comes from single points in VASP on r²SCAN's structures and spins, at each charge within 0.5 eV of the lowest in r²SCAN. HSE06's and rev-vdW-DF2's formation energies haven't been checked against measurements.", "r²SCAN": {"no_value": "It isn't settled in this method."}, "HSE06": {"program": "our DFT code", "charge": 2, "energy_eV": 1.5, "by_charge_with_fermi_level_at_valence_band_top_eV": {"+2": -1.55, "0": 3.92}}, "rev-vdW-DF2": {"no_value": "It isn't settled in this method."}}, "explaining_quantities": {"about": "These are for the first supercell, and the charges that came out stable, except those whose energy is only an estimate. Each functional relaxes from the last one's structure, and stops once it's predicted to gain under 8 meV more (16 in r²SCAN, after its first step), so distances may be a few hundredths of an Å off its own minimum, or still the last one's. One k-point can split bonds that should be equal, by as much as 6% for a soft centre in a narrow gap, and so a splitting of that size doesn't show a real distortion. A guest's move off its site may be false too. Orbitals are Kohn–Sham ones at the supercell's one k-point, which misses the band edges, and count from that functional's own valence-band top with no correction for the cell's charge, so they aren't transition levels. The nearest atoms needn't all be bonded.", "host_band_edges_on_r²SCAN's_structure_with_the_mean_potentials_aligned": {"r²SCAN": {"valence_band_top_eV": 0.0, "conduction_band_bottom_eV": 1.76}, "HSE06": {"valence_band_top_eV": -0.96, "conduction_band_bottom_eV": 2.07}}, "host_static_permittivity_in_r²SCAN_principal_values": [9.4, 9.4, 13.0], "r²SCAN": {"moments_and_shares": "within VASP's atomic spheres", "nearest_atoms_of_the_replaced_atom_Å": {"O": [1.91, 1.91, 1.91, 1.95, 1.97]}, "by_charge": {"+2": {"is_settled": false, "no_atom_moved_in_this_functional": true, "nearest_atoms_Å": {"O": [1.92, 1.93, 1.93, 1.95, 1.97]}, "guest_off_its_site_Å": 0.01, "largest_move_of_a_host_atom_Å": 0.13, "the_cell's_moment_μB": 0, "highest_filled_orbital": {"eV": -0.27, "percent_on_the_guest": 0}, "lowest_empty_orbital": {"eV": 2.12, "percent_on_the_guest": 14}}, "+1": {"is_settled": false, "nearest_atoms_Å": {"O": [2.0, 2.0, 2.0, 2.02, 2.04]}, "guest_off_its_site_Å": 0.02, "largest_move_of_a_host_atom_Å": 0.11, "percent_of_the_trapped_carrier_on_the_guest": 24}, "0": {"is_settled": false, "nearest_atoms_Å": {"O": [2.09, 2.09, 2.1, 2.12, 2.14]}, "guest_off_its_site_Å": 0.05, "largest_move_of_a_host_atom_Å": 0.23, "the_cell's_moment_μB": 0, "highest_filled_orbital": {"eV": 1.58, "percent_on_the_guest": 23}, "lowest_empty_orbital": {"eV": 3.11, "percent_on_the_guest": 7}}}}, "HSE06": {"moments_and_shares": "Hirshfeld's and Voronoi's, in our DFT code", "nearest_atoms_of_the_replaced_atom_Å": {"O": [1.91, 1.91, 1.91, 1.95, 1.97]}, "by_charge": {"+2": {"nearest_atoms_Å": {"O": [1.91, 1.91, 1.91, 1.93, 1.95]}, "guest_off_its_site_Å": 0.01, "largest_move_of_a_host_atom_Å": 0.12, "the_cell's_moment_μB": 0, "highest_filled_orbital": {"eV": -0.24, "percent_on_the_guest": 0}, "lowest_empty_orbital": {"eV": 3.56, "percent_on_the_guest": 10}}, "0": {"nearest_atoms_Å": {"O": [2.09, 2.09, 2.11, 2.13, 2.15]}, "guest_off_its_site_Å": 0.06, "largest_move_of_a_host_atom_Å": 0.24, "the_cell's_moment_μB": 0, "highest_filled_orbital": {"eV": 2.23, "percent_on_the_guest": 24}, "lowest_empty_orbital": {"eV": 4.39, "percent_on_the_guest": 5}}}}, "DD-RSH-CAM": {"moments_and_shares": "Hirshfeld's and Voronoi's, in our DFT code", "nearest_atoms_of_the_replaced_atom_Å": {"O": [1.91, 1.91, 1.91, 1.95, 1.96]}, "by_charge": {"+2": {"nearest_atoms_Å": {"O": [1.9, 1.9, 1.9, 1.92, 1.94]}, "guest_off_its_site_Å": 0.01, "largest_move_of_a_host_atom_Å": 0.12, "the_cell's_moment_μB": 0, "highest_filled_orbital": {"eV": -0.18, "percent_on_the_guest": 0}, "lowest_empty_orbital": {"eV": 5.08, "percent_on_the_guest": 8}}, "0": {"nearest_atoms_Å": {"O": [2.08, 2.09, 2.11, 2.11, 2.14]}, "guest_off_its_site_Å": 0.05, "largest_move_of_a_host_atom_Å": 0.23, "the_cell's_moment_μB": 0, "highest_filled_orbital": {"eV": 2.92, "percent_on_the_guest": 26}, "lowest_empty_orbital": {"eV": 5.88, "percent_on_the_guest": 5}}}}}, "structure": {"host": {"relaxed_in": "r²SCAN", "relaxed_by": "our DFT code", "cell": {"a": 3.311, "c": 25.765}, "sites": [["Zn", "3a", 0, 0, 0], ["In", "3a", 0, 0, 0.2157], ["Ga", "3a", 0, 0, 0.4317], ["O", "3a", 0, 0, 0.0977], ["O", "3a", 0, 0, 0.3553], ["O", "3a", 0, 0, 0.5074], ["O", "3a", 0, 0, 0.9235]], "starting_structure": "a calculated one from the Materials Project"}, "defect_in_r²SCAN": {"supercell_vectors_Å": [[-4.966, -8.601, 0.0], [4.966, -8.601, 0.0], [-1.655, -4.779, 8.588]], "the_16_nearest_atoms_from_the_guest_by_charge_Å": {"+2, not settled": [["O", -1.67, 0.96, -0.03], ["O", 1.67, 0.96, -0.01], ["O", 0.01, -1.93, 0.0], ["O", -0.01, 0.01, 1.95], ["O", 0.01, -0.01, -1.96], ["Zn", 1.73, 0.98, -2.58], ["Zn", 0.02, -2.0, -2.58], ["Zn", -1.74, 1.0, -2.61], ["Ga", -3.36, -0.02, 0.01], ["Ga", -1.66, 2.92, 0.01], ["Ga", -1.7, -2.9, 0.01], ["Ga", 1.66, 2.92, 0.01], ["Ga", 1.71, -2.9, 0.02], ["Ga", 3.37, -0.03, 0.02], ["In", 0.0, -1.94, 3.1], ["In", 1.68, 0.97, 3.1]], "+1, not settled": [["O", 1.74, 0.98, 0.0], ["O", 0.01, -2.0, 0.0], ["O", -1.73, 1.0, -0.01], ["O", 0.0, 0.0, 2.02], ["O", 0.0, -0.01, -2.04], ["Zn", 1.73, 0.97, -2.56], ["Zn", 0.02, -1.99, -2.56], ["Zn", -1.72, 0.99, -2.57], ["Ga", -1.66, 2.91, 0.02], ["Ga", 1.67, 2.91, 0.02], ["Ga", -3.36, -0.03, 0.02], ["Ga", -1.69, -2.91, 0.02], ["Ga", 3.37, -0.03, 0.03], ["Ga", 1.71, -2.91, 0.03], ["In", 1.68, 0.96, 3.11], ["In", 0.01, -1.94, 3.11]], "0, not settled": [["O", 0.04, -2.08, 0.01], ["O", 1.83, 1.0, 0.01], ["O", -1.83, 1.04, 0.0], ["O", 0.03, -0.03, 2.12], ["O", 0.02, -0.02, -2.14], ["Zn", -1.7, 0.97, -2.54], ["Zn", 1.74, 0.95, -2.54], ["Zn", 0.04, -2.0, -2.54], ["Ga", -1.65, 2.9, 0.04], ["Ga", 1.69, 2.88, 0.04], ["Ga", -3.35, -0.04, 0.04], ["Ga", -1.66, -2.92, 0.04], ["Ga", 3.39, -0.05, 0.04], ["Ga", 1.72, -2.92, 0.04], ["In", -1.65, 0.94, 3.13], ["In", 1.7, 0.93, 3.13]]}}}, "notes": {"on all the methods": ["Charges from +2 to 0 were calculated, in a supercell of 63 atoms whose images lie 9.9 Å apart. There, at one mean-value k-point, away from Γ, VASP relaxed 23 defect structures with PBEsol, and then, with r²SCAN, the best at each charge that the defect held. A relaxation stops, often at its first step in the second functional, once it is predicted to gain under 4 meV more in the first or 8 meV in the second (16 after its first step), and that gain is counted. One that runs out of steps may have up to 50 meV left. The size correction (after Kumagai and Oba) uses a static permittivity of 9.4 to 13.0 by axis. Of the structures in PBEsol, 12 began from random distortions, at charges of +2, +1 and 0. Where PBEsol left other forms near the best there, the lowest few were relaxed in r²SCAN too. That stage found no clearly lower state that is counted.", "No run was made at a negative charge, since the search stops where PBEsol shows no level of the defect's own for more electrons, so such a state isn't ruled out.", "Only the nearest neighbours are listed, so longer bonds may be left out.", "Every value leaves out spin–orbit coupling, which in r²SCAN narrows the host's gap by 0.02 eV (1%).", "The host was relaxed with its symmetry kept. On a coarser k-mesh that both codes took, VASP's gap with the supercell's PAW files differs from our DFT code's in HSE06 by −0.051 eV (−1.7%), and in DD-RSH-CAM by −0.065 eV (−1.5%). The conduction-band bottom is set by our DFT code's gap, so depths below it from VASP's cells would change by as much against VASP's own.", "DD-RSH-CAM's share of exact exchange comes from the electronic permittivity in r²SCAN, and wasn't made self-consistent. Fitted to the screening in the random-phase approximation on r²SCAN's bands, its inverse range is 1.45 Å⁻¹.", "The search can still miss a lower structure. In 91 settled defects of a random sample, twelve further random starting structures at each charge that they held lowered the least energy at some Fermi level by over 0.1 eV in 11, in r²SCAN's first supercell. The median of those falls was 0.4 eV (17% of the gap), and the largest 1.9 eV. Counting unstable charges too, 27 of 424 states fell by over 0.1 eV. This record's values include no such further random structures.", "To scale any error here, 0.1 eV is 3.3% of this crystal's gap in HSE06. The tests and other runs of ours that the methods' notes cite mostly used earlier builds of the programs."], "on r²SCAN": ["Aligned by the mean electrostatic potential, HSE06's valence-band top lies 0.96 eV below r²SCAN's, and its conduction-band bottom 0.32 eV above r²SCAN's, whose gap is 1.76 eV with the supercell's settings. Unless it is said below, a deep level stays put while those edges move, so its depth changes by that edge's shift.", "With r²SCAN, VASP also relaxed the states that are stable or nearly so in a larger supercell, of 175 atoms whose images lie 12.8 Å apart, and corrected them likewise. That changed their energies by −0.03 eV at +2, −0.03 eV at +1, −0.03 eV at +1 with the electron trapped, −0.01 eV at +1 with the electron trapped in another way and −0.09 eV at 0. The results include those changes, while the structures and the relaxation that follows a capture are the first cell's. Any other charge takes the change of the nearest one that was repeated without a trapped carrier. Counting from the valence-band top, the first cell alone gave (+2/+1) at 2.18 eV; (+1/0) not settled. Not all of that is settled.", "The charges' crossing (+2/0) lies 2.58 eV above the valence-band top.", "At a charge of +2, it has 5 O at 1.92 to 1.97 Å, where Ga had 5 O at 1.91 to 1.97 Å. At a charge of 0, it has 5 O at 2.09 to 2.14 Å, where Ga had 5 O at 1.91 to 1.97 Å. At a charge of +1 the defect has the localised electron. 24% of its orbital is on one Sb, with 46% in all on five O nearby. The Sb's 5 bonds to O, of 1.92 to 1.97 Å, lengthen by 0.07 Å.", "These energies put the crystal 22 meV per atom above its competing phases of other formulas, which is within the functional's error, so it is taken as level with them, which narrows the chemical potentials' range or fixes them.", "The following capture's numbers are only for information, and aren't settled, since the energy of one of its two charges isn't. At a charge of +1 the defect can capture a hole from the valence-band top, which frees 2.18 eV. The atoms then move, by 0.9 amu^½ Å in mass-weighted distance, and give 0.79 eV to phonons, so the emission peaks at 1.39 eV. Of that relaxation, 0.29 eV is the correction for the cell's size, mostly for the ions' polarisation beyond it. The motion and its forces are only those within the cell. By the forces that set off that motion, the phonons' mean energy is 77 meV, and so the Huang–Rhys factor is 10. That makes the band 0.58 eV wide at half its height in the cold, and 0.61 eV at 300 K. The two states' parabolas cross 0.61 eV up, which is the classical barrier to capture without light. Any error in HSE06's gap passes into these energies.", "At a charge of +1 the electron is loosely trapped. In our tests such ones came out up to 1.1 eV deeper than in HSE06, so that charge's energy and levels aren't settled. That charge may be the lowest in mid-gap, so the energy there isn't settled.", "These numbers aren't settled, and are only for information. The charges that came out stable are +2, +1 and 0. With the Fermi level at the valence-band top, the formation energy came out at −1.19 eV at a charge of +1. A localised carrier's energy is from an orbital of the distorted cell without it, and moves with its band edge from r²SCAN to HSE06. Counted from the valence-band top, the runs put the level (+2/+1) at 2.18 eV and the level (+1/0) at 2.97 eV. In mid-gap the formation energy came out at −0.34 eV.", "O₂ is taken as no richer than at 1000 K and 1 bar, and all else is at 0 K. With the Fermi level less than 1.69 eV above the valence-band top its energy is below zero, so it would form until it had pushed the Fermi level back.", "HSE06 often makes so wide a gap too narrow, by a few tenths of an eV or, in the widest, by over 2 eV, so levels may lie further from one edge or both than is given, and one just inside the true gap may be missed. The edges' error also passes into the formation energies of charged states, and of those with a shallow or localised carrier.", "The chemical potentials rest on energies at 0 K in r²SCAN, by our DFT code, of the elements, the host and any competing phases, each relaxed within its symmetry and searched for lower magnetic states in small cells. Those phases were picked from lists of known and predicted crystals by earlier calculations and learned potentials' estimates, so one may have been missed. Unmeasured cells that seem to be only the host with a little of the guest weren't counted.", "The formation energy depends only on the difference between the two chemical potentials, and other pairs may give the same."], "on HSE06": ["Our DFT code then relaxed the perfect cell and four of the defect's structures in HSE06, on the same lattice. The perfect cell's atoms moved by up to 0.01 Å, which gained 0.02 eV, and the defect's structures were given the same moves beforehand. The valence-band top and the gap of 3.06 eV are HSE06's by our DFT code for the crystal's own cell, whose atoms were relaxed likewise, but on a k-mesh and with its symmetry kept. That widened the gap by 0.03 eV.", "At each structure's end our DFT code searched for a lower electronic state, with the net spin free. The atoms were held in that search, so it can miss a state that is lower only once they have moved. For the states that count it found none more than 0.03 eV lower.", "With r²SCAN, VASP also relaxed the states that are stable or nearly so in a larger supercell, of 175 atoms whose images lie 12.8 Å apart, and corrected them likewise. That changed their energies by −0.03 eV at +2, −0.03 eV at +1 and −0.09 eV at 0. HSE06 wasn't run in that cell, and its energies at those charges are given the same changes. Any other charge takes the change of the nearest one that was repeated without a trapped carrier. Where its own electron is spread and not trapped, that state takes the change of the one without it.", "As the Fermi level rises through the gap, the defect's charge goes from +2 to 0. (+2/0) lies 2.74 eV above the valence-band top and 0.32 eV below the conduction-band bottom. It takes more than one electron at once, but there the charge +1 lies 0.00 eV higher, so near that a negative U isn't shown. No negative state was found to be stable in the gap.", "Counting from the valence-band top, the study from r²SCAN's energies, in HSE06's gap of 3.03 eV on r²SCAN's structure, has (+2/+1) at 2.18 eV; (+1/0) unsettled at 2.97 eV. That study's energy at a charge of +1 isn't plain r²SCAN's, whose self-interaction tends to spread a carrier. The trapped electron's energy is taken from its orbital, as calculated in the same structure without that carrier. Not all of that study's levels are settled.", "At a charge of +2, it has 5 O at 1.91 to 1.95 Å, where Ga had 5 O at 1.91 to 1.97 Å. At a charge of 0, it has 5 O at 2.09 to 2.15 Å, where Ga had 5 O at 1.91 to 1.97 Å.", "The defect's own relaxation in HSE06 gained 0.03 eV at +2, 0.01 eV at +1 and 0.01 eV at 0. With self-interaction taken out, the study in r²SCAN traps an electron 0.85 eV from the conduction-band bottom, at a charge of +1. Methods can differ by half an eV or more on such a carrier, even on one structure.", "The following capture's numbers are only for information, and aren't settled, since one of its two states isn't counted as stable. At a charge of 0 the defect can capture a hole from the valence-band top, which frees 2.74 eV. The atoms then move, by 1.3 amu^½ Å in mass-weighted distance, and give 0.87 eV to phonons, so the emission peaks at 1.86 eV. Of that relaxation, 0.29 eV is the correction for the cell's size, mostly for the ions' polarisation beyond it. The motion and its forces are only those within the cell. By the forces that set off that motion, the phonons' mean energy is 65 meV, and so the Huang–Rhys factor is 13. That makes the band 0.56 eV wide at half its height in the cold, and 0.61 eV at 300 K. The two states' parabolas cross 0.99 eV up, which is the classical barrier to capture without light. Any error in HSE06's gap passes into these energies. This capture is at the level (+1/0), 2.74 eV above the valence-band top and 0.32 eV below the conduction-band bottom. That isn't among the levels above, since the state at a charge of +1 misses being stable by 0.00 eV where it comes nearest. In that state, with one unpaired electron and 33% of the atoms' spin on one Sb and one O, it has 5 O at 1.99 to 2.03 Å, where Ga had 5 O at 1.91 to 1.97 Å.", "HSE06 often makes so wide a gap too narrow, by a few tenths of an eV or, in the widest, by over 2 eV, so levels may lie further from one edge or both than is given, and one just inside the true gap may be missed."], "on DD-RSH-CAM": ["Our DFT code then relaxed the perfect cell and four of the defect's structures in DD-RSH-CAM, on the same lattice. The perfect cell's atoms moved by up to 0.02 Å, which gained 0.06 eV, and the defect's structures were given the same moves beforehand. The valence-band top and the gap of 4.49 eV are DD-RSH-CAM's by our DFT code for the crystal's own cell, whose atoms were relaxed likewise, but on a k-mesh and with its symmetry kept. That widened the gap by 0.06 eV. DD-RSH-CAM's share of exact exchange falls from 100% at short range to 24% at long range, which is the inverse of the crystal's electronic permittivity, and is half way between at 0.3 Å.", "At each structure's end our DFT code searched for a lower electronic state, with the net spin free. The atoms were held in that search, so it can miss a state that is lower only once they have moved. For the states that count it found none more than 0.03 eV lower.", "With r²SCAN, VASP also relaxed the states that are stable or nearly so in a larger supercell, of 175 atoms whose images lie 12.8 Å apart, and corrected them likewise. That changed their energies by −0.03 eV at +2, −0.03 eV at +1 and −0.09 eV at 0. DD-RSH-CAM wasn't run in that cell, and its energies at those charges are given the same changes. Any other charge takes the change of the nearest one that was repeated without a trapped carrier. Where its own electron is spread and not trapped, that state takes the change of the one without it.", "As the Fermi level rises through the gap, the defect's charge goes from +2 to 0. (+2/0) lies 3.97 eV above the valence-band top and 0.52 eV below the conduction-band bottom. It takes more than one electron at once, but there the charge +1 lies 0.01 eV higher, so near that a negative U isn't shown. No negative state was found to be stable in the gap.", "Counting from the valence-band top, the study from r²SCAN's energies, in HSE06's gap of 3.0 eV, has (+2/+1) at 2.18 eV; (+1/0) unsettled at 2.97 eV. That puts (+2/+1) 0.85 eV below HSE06's conduction-band bottom. That study's energy at a charge of +1 isn't plain r²SCAN's, whose self-interaction tends to spread a carrier. The trapped electron's energy is taken from its orbital, as calculated in the same structure without that carrier. Not all of that study's levels are settled.", "At a charge of +2, it has 5 O at 1.90 to 1.94 Å, where Ga had 5 O at 1.91 to 1.96 Å. At a charge of 0, it has 5 O at 2.08 to 2.14 Å, where Ga had 5 O at 1.91 to 1.96 Å.", "The defect's own relaxation in DD-RSH-CAM gained 0.06 eV at +2, 0.03 eV at +1 and 0.01 eV at 0. With self-interaction taken out, the study in r²SCAN traps an electron 0.85 eV from the conduction-band bottom, at a charge of +1. Methods can differ by half an eV or more on such a carrier, even on one structure.", "The following capture's numbers are only for information, and aren't settled, since one of its two states isn't counted as stable. At a charge of 0 the defect can capture a hole from the valence-band top, which frees 3.96 eV. The atoms then move, by 1.4 amu^½ Å in mass-weighted distance, and give 0.94 eV to phonons, so the emission peaks at 3.02 eV. Of that relaxation, 0.30 eV is the correction for the cell's size, mostly for the ions' polarisation beyond it. The motion and its forces are only those within the cell. By the forces that set off that motion, the phonons' mean energy is 65 meV, and so the Huang–Rhys factor is 14. That makes the band 0.58 eV wide at half its height in the cold, and 0.63 eV at 300 K. The two states' parabolas cross 2.4 eV up, which is the classical barrier to capture without light. Any error in DD-RSH-CAM's gap passes into these energies. This capture is at the level (+1/0), 3.96 eV above the valence-band top and 0.53 eV below the conduction-band bottom. That isn't among the levels above, since the state at a charge of +1 misses being stable by 0.01 eV where it comes nearest. In that state, with one unpaired electron, it has 5 O at 1.97 to 2.00 Å, where Ga had 5 O at 1.91 to 1.96 Å.", "In our tests on oxides of Zn, Cd or main-group metals, DD-RSH-CAM's gap was usually wider than the measured one, in nine of them by 0.7 eV on average. So this gap may be too wide, and levels may lie nearer one edge or both than is given."]}, "run_times": ["HSE06 single point, with a search for lower states, in our DFT code (63 atoms): 171 s on 8 vCPUs (AMD EPYC).", "HSE06 relaxation, with a search for lower states, in our DFT code (63 atoms): 124 s on 8 vCPUs (AMD EPYC).", "HSE06 band edges of the host in our DFT code (7 atoms): 11 s on 16 vCPUs (AMD EPYC).", "HSE06 relaxation of the host's own cell in our DFT code (7 atoms): 36 s on 8 vCPUs (AMD EPYC).", "HSE06 band edges of the host in our DFT code (7 atoms): 19 s on 8 vCPUs (AMD EPYC).", "HSE06 relaxation, with a search for lower states, in our DFT code, 3 runs (63 atoms): 17 to 29 s each on one H100.", "HSE06 relaxation, with a search for lower states, in our DFT code (63 atoms): 15 s on one H200.", "DD-RSH-CAM single point, with a search for lower states, in our DFT code (63 atoms): 296 s on 8 vCPUs (AMD EPYC).", "DD-RSH-CAM relaxation, with a search for lower states, in our DFT code (63 atoms): 214 s on 8 vCPUs (AMD EPYC).", "DD-RSH-CAM band edges of the host in our DFT code (7 atoms): 19 s on 16 vCPUs (AMD EPYC).", "DD-RSH-CAM relaxation of the host's own cell in our DFT code (7 atoms): 60 s on 8 vCPUs (AMD EPYC).", "DD-RSH-CAM band edges of the host in our DFT code (7 atoms): 63 s on 8 vCPUs (Intel Xeon).", "DD-RSH-CAM relaxation, with a search for lower states, in our DFT code, 3 runs (63 atoms): 21 to 39 s each on one H100.", "DD-RSH-CAM relaxation, with a search for lower states, in our DFT code (63 atoms): 41 s on one H200.", "HSE06 single point, with a search for lower states, in our DFT code (63 atoms): 17 s on one H200.", "DD-RSH-CAM single point, with a search for lower states, in our DFT code (63 atoms): 23 s on one H100.", "HSE06 single point of a reference in our DFT code, 2 runs (2 to 4 atoms): 36 to 37 s each on 8 vCPUs (AMD EPYC).", "r²SCAN single point, with a search for lower states, in our DFT code, 4 runs (63 atoms): 30 to 51 s each on 8 vCPUs (AMD EPYC).", "r²SCAN single point of a reference in our DFT code, 2 runs (2 to 4 atoms): 4 to 5 s each on 8 vCPUs (AMD EPYC)."]}